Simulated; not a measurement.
{"formula": "NH4NiGa2(PO4)3·2H2O", "space_group": "C2/c", "property": "Bader charges", "method": {"name": "r²SCAN+U (U = 2.4 eV on Ni), with Bader's analysis of the density", "program": "our DFT code", "known_error": "In our tests on over 100 crystals, our DFT code's and VASP's mean charges of an element differed by 0.01 e in the median, and by about 0.3 e at most, in perchlorates, where our DFT code's match a calculation with all the electrons."}, "notes": ["Sites are numbered by element in the order of the structure's list, and are given only where an element's atoms differ by 0.05 e or more.", "A Bader charge is not an oxidation state: in a salt it's usually smaller, and in an alloy it also counts how the atoms share the space.", "Our own script averages the atoms' charges, and gives any maximum of the density on a bond between two like atoms of a non-metal or metalloid to those atoms.", "The remaining notes are on the crystal's structure and ground state.", "In our tests on oxides of divalent Mn or Ni, the gap in r²SCAN with a U was mostly too narrow, by up to 1.8 eV.", "r²SCAN+U can choose the wrong magnetic order, or give one to a crystal that really has none."], "caution": "The crystal's structure or ground state is in some doubt; see the notes after the results.", "values": {"mean_charges_e": {"N": -1.14, "H": 0.57, "Ni": 1.43, "Ga": 2.09, "P": 3.89, "O": -1.48}, "charges_of_unlike_sites_e": {"H1": 0.49, "H2": 0.52, "H3": 0.64, "H4": 0.63, "O1": -1.51, "O2": -1.51, "O3": -1.53, "O4": -1.24, "O5": -1.5, "O6": -1.52, "O7": -1.52}, "mean_basin_volumes_Å3": {"N": 15.5, "H": 2.4, "Ni": 9.2, "Ga": 7.7, "P": 2.8, "O": 15.5}}, "structure": {"cell": {"a": 13.309, "b": 10.105, "c": 8.89, "beta": 107.51}, "sites": [["N", "4e", 0, 0.127, 0.25], ["H", "8f", 0.0373, 0.1867, 0.3422], ["H", "8f", 0.0523, 0.0655, 0.2184], ["H", "8f", 0.1404, 0.2756, 0.0438], ["H", "8f", 0.1456, 0.1276, 0.9934], ["Ni", "4e", 0, 0.7754, 0.25], ["Ga", "8f", 0.171, 0.4261, 0.5683], ["P", "4e", 0, 0.5008, 0.25], ["P", "8f", 0.211, 0.1267, 0.6797], ["O", "8f", 0.0575, 0.4085, 0.3853], ["O", "8f", 0.073, 0.4012, 0.6994], ["O", "8f", 0.1001, 0.1011, 0.687], ["O", "8f", 0.0987, 0.2036, 0.9814], ["O", "8f", 0.2053, 0.4086, 0.1609], ["O", "8f", 0.2274, 0.0411, 0.5458], ["O", "8f", 0.2365, 0.2724, 0.657]], "relaxed_in": "r²SCAN+U (U = 2.4 eV on Ni)", "starting_structure": "a calculated one from the Materials Project"}, "ground_state": {"method": "r²SCAN+U", "program": "our DFT code", "energy_above_hull_meV_per_atom": 0, "magnetic_order": "ferromagnetic", "kind_of_order_is_decided_in_this_method": false}, "notes_on_the_results": {"notes": ["The remaining notes are on the crystal's structure and ground state.", "The magnetic order is undecided, since the lowest states are too close to rank with confidence.", "The gap depends on the order: in r²SCAN+U and on the same k-points, another state, with opposed spins and no net moment, has a gap that is 0.05 eV wider."]}, "run_times": {"this_property": ["Our DFT code, r²SCAN+U single point with Bader charges (58 atoms, 72 k-points, spin-polarised): 2.2 min on 16 vCPUs (AMD EPYC)."]}}